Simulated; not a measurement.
{"formula": "C11H16ClN5O2", "space_group": "Cc", "property": "electric field gradients and quadrupole couplings", "method": {"name": "r²SCAN+rVV10", "program": "dft", "known_error": "In our tests on 74 crystals, 83 quadrupole couplings of various elements lay typically 10% from the measured ones, and within 25% four times in five, though small ones can be far off."}, "notes": ["The gradients are for atoms at rest. Vzz is the tensor's principal value of largest size. A coupling is the size of eQVzz/h, for the isotope's tabulated quadrupole moment Q (Stone, IAEA, INDC(NDS)-0833, 2021). A site's number counts its element's sites in the structure's order.", "Our tests had no ²H, and no ¹⁴N in a molecule. Where water or a CH₃, NH₃ or NH₄ group turns, a measured coupling is an average, and can be far smaller.", "The remaining notes are on the crystal's structure and ground state.", "In a crystal of molecules, the gap in r²SCAN+rVV10 was typically 35 to 45% narrower than by G₀W₀ in our tests."], "caution": "Some of these results are doubtful; see the notes after them.", "structure": {"cell": {"a": 22.665, "b": 4.399, "c": 12.717, "beta": 108.68}, "sites": [["C", "4a", 0, -0.0121, 0], ["C", "4a", 0.0046, 0.1587, 0.2862], ["C", "4a", 0.0596, 0.2235, 0.3883], ["C", "4a", 0.1119, 0.1063, 0.0446], ["C", "4a", 0.1628, 0.4031, 0.1858], ["C", "4a", 0.2165, 0.1564, 0.0942], ["C", "4a", 0.2712, 0.1233, 0.4888], ["C", "4a", 0.3219, 0.0353, 0.4411], ["C", "4a", 0.331, 0.1391, 0.1594], ["C", "4a", 0.3808, 0.1988, 0.1055], ["C", "4a", 0.4463, 0.4659, 0.3934], ["H", "4a", 0.0004, 0.1702, 0.0579], ["H", "4a", 0.0027, 0.3261, 0.2219], ["H", "4a", 0.0099, 0.0684, 0.7539], ["H", "4a", 0.057, 0.4578, 0.4157], ["H", "4a", 0.1029, 0.1962, 0.3701], ["H", "4a", 0.2262, 0.1215, 0.4244], ["H", "4a", 0.2792, 0.3538, 0.5233], ["H", "4a", 0.3109, 0.1867, 0.8992], ["H", "4a", 0.3245, 0.2038, 0.38], ["H", "4a", 0.3279, 0.3329, 0.2107], ["H", "4a", 0.3437, 0.0636, 0.7122], ["H", "4a", 0.3748, 0.4258, 0.0677], ["H", "4a", 0.4025, 0.5034, 0.4098], ["H", "4a", 0.4263, 0.1894, 0.1692], ["H", "4a", 0.447, 0.2322, 0.3631], ["H", "4a", 0.4946, 0.2692, 0.0378], ["O", "4a", 0.3812, 0.9755, 0.0247], ["O", "4a", 0.4473, 0.3224, 0.8092], ["N", "4a", 0.0586, -0.0144, 0.9763], ["N", "4a", 0.108, 0.2994, 0.1257], ["N", "4a", 0.1647, 0.0324, 0.0259], ["N", "4a", 0.2186, 0.3461, 0.1797], ["N", "4a", 0.2705, 0.0916, 0.0755], ["Cl", "4a", 0.1615, 0.3444, 0.7915]], "relaxed_in": "r²SCAN+rVV10", "starting_structure": "a measured one from the Crystallography Open Database"}, "values": {"sites": {"C1": {"Vzz_1e21_V_per_m2": 3.03, "asymmetry": 0.33}, "C2": {"Vzz_1e21_V_per_m2": 3.56, "asymmetry": 0.2}, "C3": {"Vzz_1e21_V_per_m2": 3.11, "asymmetry": 0.39}, "C4": {"Vzz_1e21_V_per_m2": 2.36, "asymmetry": 0.19}, "C5": {"Vzz_1e21_V_per_m2": -2.72, "asymmetry": 0.17}, "C6": {"Vzz_1e21_V_per_m2": 2.4, "asymmetry": 0.17}, "C7": {"Vzz_1e21_V_per_m2": 3.09, "asymmetry": 0.36}, "C8": {"Vzz_1e21_V_per_m2": 3.62, "asymmetry": 0.24}, "C9": {"Vzz_1e21_V_per_m2": 3.03, "asymmetry": 0.25}, "C10": {"Vzz_1e21_V_per_m2": 3.69, "asymmetry": 0.27}, "C11": {"Vzz_1e21_V_per_m2": 3.69, "asymmetry": 0.25}, "H1": {"Vzz_1e21_V_per_m2": 2.78, "asymmetry": 0.03, "isotope": "2H", "quadrupole_coupling_size_MHz": 0.192, "highest_NQR_line_MHz": 0.146}, "H2": {"Vzz_1e21_V_per_m2": 2.73, "asymmetry": 0.05, "isotope": "2H", "quadrupole_coupling_size_MHz": 0.189, "highest_NQR_line_MHz": 0.144}, "H3": {"Vzz_1e21_V_per_m2": 2.6, "asymmetry": 0.06, "isotope": "2H", "quadrupole_coupling_size_MHz": 0.179, "highest_NQR_line_MHz": 0.137}, "H4": {"Vzz_1e21_V_per_m2": 2.65, "asymmetry": 0.06, "isotope": "2H", "quadrupole_coupling_size_MHz": 0.183, "highest_NQR_line_MHz": 0.14}, "H5": {"Vzz_1e21_V_per_m2": 2.77, "asymmetry": 0.05, "isotope": "2H", "quadrupole_coupling_size_MHz": 0.191, "highest_NQR_line_MHz": 0.146}, "H6": {"Vzz_1e21_V_per_m2": 2.78, "asymmetry": 0.05, "isotope": "2H", "quadrupole_coupling_size_MHz": 0.192, "highest_NQR_line_MHz": 0.147}, "H7": {"Vzz_1e21_V_per_m2": 2.64, "asymmetry": 0.06, "isotope": "2H", "quadrupole_coupling_size_MHz": 0.183, "highest_NQR_line_MHz": 0.14}, "H8": {"Vzz_1e21_V_per_m2": 2.57, "asymmetry": 0.07, "isotope": "2H", "quadrupole_coupling_size_MHz": 0.178, "highest_NQR_line_MHz": 0.136}, "H9": {"Vzz_1e21_V_per_m2": 2.76, "asymmetry": 0.06, "isotope": "2H", "quadrupole_coupling_size_MHz": 0.191, "highest_NQR_line_MHz": 0.146}, "H10": {"Vzz_1e21_V_per_m2": 2.74, "asymmetry": 0.04, "isotope": "2H", "quadrupole_coupling_size_MHz": 0.19, "highest_NQR_line_MHz": 0.144}, "H11": {"Vzz_1e21_V_per_m2": 2.62, "asymmetry": 0.05, "isotope": "2H", "quadrupole_coupling_size_MHz": 0.181, "highest_NQR_line_MHz": 0.138}, "H12": {"Vzz_1e21_V_per_m2": 2.56, "asymmetry": 0.07, "isotope": "2H", "quadrupole_coupling_size_MHz": 0.177, "highest_NQR_line_MHz": 0.136}, "H13": {"Vzz_1e21_V_per_m2": 2.79, "asymmetry": 0.06, "isotope": "2H", "quadrupole_coupling_size_MHz": 0.192, "highest_NQR_line_MHz": 0.147}, "H14": {"Vzz_1e21_V_per_m2": 2.79, "asymmetry": 0.07, "isotope": "2H", "quadrupole_coupling_size_MHz": 0.193, "highest_NQR_line_MHz": 0.148}, "H15": {"Vzz_1e21_V_per_m2": 2.52, "asymmetry": 0.06, "isotope": "2H", "quadrupole_coupling_size_MHz": 0.174, "highest_NQR_line_MHz": 0.133}, "H16": {"Vzz_1e21_V_per_m2": 2.62, "asymmetry": 0.06, "isotope": "2H", "quadrupole_coupling_size_MHz": 0.181, "highest_NQR_line_MHz": 0.138}, "O1": {"Vzz_1e21_V_per_m2": -18.8, "asymmetry": 0.85, "isotope": "17O", "quadrupole_coupling_size_MHz": 11.6, "highest_NQR_line_MHz": 3.15}, "O2": {"Vzz_1e21_V_per_m2": -18.6, "asymmetry": 0.88, "isotope": "17O", "quadrupole_coupling_size_MHz": 11.5, "highest_NQR_line_MHz": 3.1}, "N1": {"Vzz_1e21_V_per_m2": -9.15, "asymmetry": 0.09, "isotope": "14N", "quadrupole_coupling_size_MHz": 4.52, "highest_NQR_line_MHz": 3.49}, "N2": {"Vzz_1e21_V_per_m2": -6.82, "asymmetry": 0.62, "isotope": "14N", "quadrupole_coupling_size_MHz": 3.37, "highest_NQR_line_MHz": 3.05}, "N3": {"Vzz_1e21_V_per_m2": -7.19, "asymmetry": 0.57, "isotope": "14N", "quadrupole_coupling_size_MHz": 3.55, "highest_NQR_line_MHz": 3.17}, "N4": {"Vzz_1e21_V_per_m2": -6.82, "asymmetry": 0.6, "isotope": "14N", "quadrupole_coupling_size_MHz": 3.37, "highest_NQR_line_MHz": 3.04}, "N5": {"Vzz_1e21_V_per_m2": -9.22, "asymmetry": 0.07, "isotope": "14N", "quadrupole_coupling_size_MHz": 4.56, "highest_NQR_line_MHz": 3.5}, "Cl": {"Vzz_1e21_V_per_m2": 33.5, "asymmetry": 0.22, "Vzz_axis": "towards a neighbouring C", "isotope": "35Cl", "quadrupole_coupling_size_MHz": 66.1, "highest_NQR_line_MHz": 33.3}}}, "ground_state": {"method": "r²SCAN+rVV10", "program": "dft", "energy_above_hull_meV_per_atom": 246, "magnetic_order": "none"}, "notes_on_the_results": {"notes": ["By Löwdin's projections, Cl's p orbital along the axis of Vzz holds 1.28 electrons, and the two across it 1.93 each on average. These counts move charge from anions to cations, so they compare only between sites with like neighbours, and to about 0.03 electron. In our tests such counts followed large changes of a gradient, but not always those of about 10%.", "Where the asymmetry is near 1, Vzz's sign and axis say little.", "The remaining notes are on the crystal's structure and ground state.", "Its volume ends 8% smaller than in the measured structure from which it began. The calculation leaves out thermal and zero-point expansion."]}, "run_times": {"this_property": ["r²SCAN+rVV10 single point with electric field gradients (70 atoms, 81 k-points): 28 s on 16 vCPUs (AMD EPYC).", "r²SCAN+rVV10 single point (70 atoms, 81 k-points): 31 s on 16 vCPUs (AMD EPYC).", "Together these used 16 vCPU-minutes."]}}